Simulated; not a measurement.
{"formula": "Ti6Co16Si7", "space_group": "Fm-3m", "property": "altermagnetism and spin splitting", "method": {"name": "r²SCAN", "program": "dft", "known_error": "Its classing of a given order agreed with a second analysis for all 137 antiferromagnets in our tests, so it is as sure as the calculated order and structure."}, "notes": ["The remaining notes are on the crystal's structure and ground state.", "r²SCAN puts the magnetic metals Cr, Fe and Co too low in energy beside many of their compounds, so one that has been made can seem unstable, most of all where that element is among its competing phases.", "r²SCAN can give a metal moments that are too large, or that the real one lacks, and can choose the wrong order."], "values": {"is_altermagnet": false, "largest_spin_moment_within_a_sphere_μB": 1.14, "best_other_order_less_best_altermagnet_meV_per_magnetic_atom": -59}, "structure": {"cell": {"a": 11.077}, "sites": [["Ti", "24e", 0.2938, 0, 0], ["Co", "32f", 0.1188, 0.1188, 0.1188], ["Co", "32f", 0.3292, 0.3292, 0.3292], ["Si", "4a", 0, 0, 0], ["Si", "24d", 0, 0.25, 0.25]], "relaxed_in": "r²SCAN", "starting_structure": "a calculated one from the Materials Project"}, "ground_state": {"method": "r²SCAN", "program": "dft", "energy_above_hull_meV_per_atom": 69, "magnetic_order": "antiferromagnetic"}, "notes_on_the_results": {"notes": ["In the calculated order, spins are parallel out to 2.48 Å, and opposed in all of the Co1–Co1 pairs at 2.63 Å and in none at 3.72 Å. An element's sites are numbered as they come in the structure. The real crystal's pattern can be another.", "It isn't an altermagnet, since an inversion takes one spin's atoms to the other's, which makes the two spins' bands the same at every k-point. Of the orders that were searched, the best altermagnet lies 59 meV per Co higher. That compares the best order of each sort on the structure and k-points of the search's rougher runs, and so leaves out what each gains by relaxing."]}}